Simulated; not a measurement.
{"subject": "A step of wet etching: the Ge–Si bond of Ge(OH)₃–SiH₃, attacked in water by HO₂⁻, as an oxidant, with 3 further water molecules", "context": "The cluster is a free molecule that stands for one site of SiGe, with no lattice to hold it. The etchant is met in the SC-1 clean. Clusters and etchants are crossed systematically, so this needn't be a workable etch, and one step's rate isn't a film's etch rate.", "cluster_smiles": "[OH][Ge:1]([OH])([OH])[SiH3:2]", "etchant_smiles": "[O-:3][OH:4]", "numbered_atoms": "1 is the centre, 2 leaves it, and 3 or an atom like it attacks, and parts from 4. Protons on N, O, S and halogens are free to move, so the names are of the starting forms.", "total_charge": -1, "method": {"search": "A learned potential (OrbMol-v2), with a correction for the solvent that we fitted to DFT, searched at random for the complexes, intermediates and saddles, with protons passing directly or by way of the other molecules. It kept only paths on which the named etchant breaks the named bond, though a water may bind the centre too, and which leave the cluster's other bonds whole. So an attack by another of the molecules, on another bond or on a capping group may be faster. Most of that search ran on a quicker network that we taught to copy the potential, which then refined the lowest. A further search sought only a 1,2-shift, in which the oxidant's O binds one end of the bond, and the other end moves on to it as the oxidant splits. All structures are closed shells, so no path by way of radicals, or of the solid's own electrons and holes, was searched.", "structures_and_vibrations": "B3LYP-D4 in PySCF, in a C-PCM continuum of water with SMD's radii (but at least 2 Å for metals), then converged the lowest candidates, followed each saddle downhill to both its ends by relaxations in short steps, and gave the vibrations, by differences of its forces. Its basis is def2-SVP on H to F, and def2-TZVP on heavier atoms without the main groups' f functions, with diffuse functions on N, chalcogens and halogens. Every structure, vibration and energy here is from DFT or beyond. ", "energies": "Final energies are single points by PySCF, in the def2-TZVPD basis with density fitting, in SMD's continuum of water at 25 °C, with SMD18's radii for Br and I and at least 2 Å for each metal. Elements past Kr have def2's scalar-relativistic core potentials, and there is no other relativity, no spin–orbit coupling and no counterpoise correction. The second continuum is C-PCM, with 1.2 times the van der Waals radii (1.32 Å for H, and at least 2.4 Å for metals) and no surface tensions. The values in a vacuum are on the same structures. There most ions with two or more negative charges don't bind their last electrons, which only the basis holds in. CCSD(T) is a composite estimate of its basis limit in a vacuum, with ωB97M-V's solvation energy added: Hartree–Fock in quadruple zeta, MP2's correlation extrapolated from triple and quadruple zeta (both by PySCF), and Psi4's DLPNO-CCSD(T) less its local MP2 in triple zeta, with its normal cut-offs, but for a tight one on pairs and looser ones on triples. The bases are jun-cc-pV(n+d)Z for H, B to F and Al to Cl, cc-pwCVnZ for the d block, and aug-cc-pwCVnZ less its highest diffuse shell for the heavier p block, with core potentials from Cu on. The d block's outer cores and the heavier p block's d shells are correlated, and other cores are frozen. On 14 small reactions of ours, the local approximation was 0.014 eV (0.6% of their mean size) from canonical CCSD(T) on average, and at most 0.04 eV (3%), and bound every complex a little too weakly.", "charges_and_bond_orders": "Charges, Wiberg's bond orders (both in intrinsic atomic orbitals) and frontier levels are ωB97M-V's in SMD. Atoms are numbered by their lines in that point's own structure, and angles are in degrees.", "free_energies": "A free energy adds to each method's energy the zero-point and thermal terms of a rigid rotor and harmonic oscillator, with Grimme's free-rotor entropy for soft modes, at 1 mol/L. Each state is the lowest arrangement that was found for it, with no symmetry number or entropy of conformers, so values are for one bond. Changes of conformer and of hydrogen bonds, the moves of protons away from an intermediate's centre or within the reactants' and products' complexes, and a metal's uptake of water are all taken to be fast.", "barriers_and_rates": "The barrier is the largest rise in free energy along the path, from the separate reactants, their complex, or any intermediate that is reached before that rise's top. B3LYP-D4, with estimated thermal terms, judges which minima off the path are so reached. But where such a minimum seemed deep enough to raise the barrier, and its way in lay within about 30 kJ/mol of that top, ωB97M-V at 25 °C settles it for all methods. Every method's barrier is along the path that is lowest by ωB97M-V, which needn't be its own lowest. Rates are Eyring's, with no tunnelling or recrossing. The continuum is that of pure water at 25 °C at every temperature, which is a rough stand-in for a hot or concentrated bath, and its own entropy is counted in the energy. Bringing molecules together costs a gas's entropy here, so a barrier from the separate reactants probably grows too fast with temperature, by roughly 15 kJ/mol in 100 K, and these rates give no reliable activation energy."}, "known_errors": "These calculations missed their check against measurements, in every method. On 31 measured rates of molecules in water, ωB97M-V's barriers are 13 kJ/mol (17%) off on average, which is over a hundredfold in rate. It orders 49 of 53 clearly different pairs of molecules' rates rightly, but its differences are about as far off as the measured ones are large. Against 19 etch rates of Si, Ge and their compounds, each taken as one site's barrier, it's 27 kJ/mol (30%) off, and orders only 16 of 21 clear pairs rightly, so it doesn't predict selectivities. Its 22 activation energies are 30 kJ/mol (51%) too low on average. No molecule tested an oxidation, fluoride's attack on Si, or any bond of Si or Ge but Si–O, and nothing tested HfO₂, ZrO₂, a low-k film or any III–V compound but AlN. For bonds of Ge, ωB97M-V rightly makes SiGe slower than Si in TMAH, but with a barrier 40 kJ/mol (46%) too high. That of Ge in H₂O₂ is 57 (83%) too high, which wrongly makes it slower than Si there, though it really etches far faster. In our oxidations by peroxides, ωB97M-V is on average 14 kJ/mol (about 12% of the barrier) above CCSD(T) at 100 highest saddles whose O–O is over 1.7 Å, by up to 49, but on average level with it at 292 shorter ones. So a barrier with a long O–O is probably too high, and its choice between two mechanisms with unlike O–O lengths is unreliable. The products' complex is the lowest oxidised form that was found, which may lie further steps beyond the last saddle. In our own tests, three new searches in place of the one, with an earlier and less thorough way of following them up, moved 102 barriers by 4 kJ/mol (6%) on average, 13 of them by over 10, and by at most 26. Converging and vibrating the structures again in a triple-zeta basis on every atom moved 21 smaller cases' barriers by 1.2 kJ/mol (1.4%) on average, and by at most 4. The forces leave out the grid's response. Adding it, on a finer grid, moved 34 structures' free energies by 0.3 kJ/mol on average (0.4% of a typical barrier), and by at most 3.", "separate_reactants": {"about": "The zero of every level is the cluster alone at 1 mol/L, and the etchant together with its waters at 1 mol/L, each in the continuum. The etchant's waters are arranged as in a further search, for forms with fewer hydrogen bonds, whose softer vibrations lower the free energy. ", "cluster": {"centre": "Ge2", "centre's_charge": 1.35, "centre's_neighbours": [{"atoms": "Ge2–Si5", "group": "SiH₃, which leaves", "length_ang": 2.4, "bond_order": 0.9, "charge": 0.41}, {"atoms": "Ge2–O1", "group": "OH", "length_ang": 1.802, "bond_order": 0.75, "charge": -0.89, "hydrogen_bonds_accepted": 0, "angle_from_the_leaving_atom": 115}, {"atoms": "Ge2–O3", "group": "OH", "length_ang": 1.795, "bond_order": 0.76, "charge": -0.88, "hydrogen_bonds_accepted": 0, "angle_from_the_leaving_atom": 117}, {"atoms": "Ge2–O4", "group": "OH", "length_ang": 1.808, "bond_order": 0.73, "charge": -0.89, "hydrogen_bonds_accepted": 0, "angle_from_the_leaving_atom": 114}], "highest_filled_eV": -10.209, "lowest_empty_eV": 0.716}, "etchant_with_its_waters": {"molecules": "HO₂⁻ + 3 H₂O", "highest_filled_eV": -8.871, "imaginary_modes_counted_as_real_per_cm": ["54i"]}}, "mechanism": "oxidation in several steps", "lowest_path_found": [{"point": "the reactants' complex", "molecules": "GeSiH₅O₃⁻ + H₂O₂ + 3 H₂O", "free_energy_at_25_C_kJ_per_mol": {"ωB97M-V": 12.7, "PBE0-D3(BJ)": 7.1, "r²SCAN-D4": 3.7, "LC-ωPBE-D3(BJ)": 14.0, "ωB97M-V in C-PCM": 3.3}, "energy_without_thermal_terms_by_ωB97M-V_kJ_per_mol": -61.3, "centre": "Ge2", "centre's_charge": 1.3, "centre's_neighbours": [{"atoms": "Ge2–Si5", "group": "SiH₃, which leaves", "length_ang": 2.395, "bond_order": 0.91, "charge": 0.38}, {"atoms": "Ge2–O1", "group": "OH", "length_ang": 1.822, "bond_order": 0.7, "charge": -0.93, "hydrogen_bonds_accepted": 0, "angle_from_the_leaving_atom": 111}, {"atoms": "Ge2–O3", "group": "O", "length_ang": 1.752, "bond_order": 0.91, "charge": -0.97, "hydrogen_bonds_accepted": 3, "angle_from_the_leaving_atom": 117}, {"atoms": "Ge2–O4", "group": "OH", "length_ang": 1.821, "bond_order": 0.73, "charge": -0.9, "hydrogen_bonds_accepted": 0, "angle_from_the_leaving_atom": 107}]}, {"point": "saddle 1", "what": "Between the two ends of its descents, Si5–O6 forms.", "unstable_mode_per_cm": "70i", "that_mode_mostly_changes": ["Si5–O6"], "free_energy_at_25_C_kJ_per_mol": {"ωB97M-V": 27.0, "PBE0-D3(BJ)": 29.0, "r²SCAN-D4": 21.2, "LC-ωPBE-D3(BJ)": 36.2, "ωB97M-V in C-PCM": 15.7}, "energy_without_thermal_terms_by_ωB97M-V_kJ_per_mol": -55.7, "centre": "Ge2", "centre's_charge": 1.31, "centre's_neighbours": [{"atoms": "Ge2–Si5", "group": "SiH₃(O), which leaves", "length_ang": 2.387, "bond_order": 0.89, "charge": 0.45}, {"atoms": "Ge2–O1", "group": "OH", "length_ang": 1.812, "bond_order": 0.73, "charge": -0.92, "hydrogen_bonds_accepted": 0, "angle_from_the_leaving_atom": 112}, {"atoms": "Ge2–O3", "group": "OH", "length_ang": 1.813, "bond_order": 0.73, "charge": -0.89, "hydrogen_bonds_accepted": 0, "angle_from_the_leaving_atom": 119}, {"atoms": "Ge2–O4", "group": "OH", "length_ang": 1.807, "bond_order": 0.75, "charge": -0.91, "hydrogen_bonds_accepted": 0, "angle_from_the_leaving_atom": 117}], "other_changing_bonds": [{"atoms": "Si5–O6", "length_ang": 2.352, "bond_order": 0.15}]}, {"point": "intermediate 1", "what": "an intermediate with the bond whole", "molecules": "GeSiH₇O₅⁻ + 3 H₂O", "free_energy_at_25_C_kJ_per_mol": {"ωB97M-V": 10.8, "PBE0-D3(BJ)": 14.8, "r²SCAN-D4": 5.3, "LC-ωPBE-D3(BJ)": 25.9, "ωB97M-V in C-PCM": -1.9}, "energy_without_thermal_terms_by_ωB97M-V_kJ_per_mol": -77.3, "centre": "Ge2", "centre's_charge": 1.22, "centre's_neighbours": [{"atoms": "Ge2–Si5", "group": "SiH₃(O), which leaves", "length_ang": 2.442, "bond_order": 0.82, "charge": 0.59}, {"atoms": "Ge2–O1", "group": "OH", "length_ang": 1.82, "bond_order": 0.73, "charge": -0.9, "hydrogen_bonds_accepted": 0, "angle_from_the_leaving_atom": 121}, {"atoms": "Ge2–O3", "group": "OH", "length_ang": 1.849, "bond_order": 0.67, "charge": -0.86, "hydrogen_bonds_accepted": 1, "angle_from_the_leaving_atom": 115}, {"atoms": "Ge2–O4", "group": "OH", "length_ang": 1.815, "bond_order": 0.75, "charge": -0.91, "hydrogen_bonds_accepted": 0, "angle_from_the_leaving_atom": 118}]}, {"point": "saddle 2", "what": "Between the two ends of its descents, Ge2–Si5 breaks.", "unstable_mode_per_cm": "111i", "that_mode_mostly_changes": ["Ge2–Si5"], "free_energy_at_25_C_kJ_per_mol": {"ωB97M-V": 17.2, "PBE0-D3(BJ)": 24.5, "r²SCAN-D4": 12.4, "LC-ωPBE-D3(BJ)": 41.4, "ωB97M-V in C-PCM": 7.7}, "energy_without_thermal_terms_by_ωB97M-V_kJ_per_mol": -64.5, "centre": "Ge2", "centre's_charge": 1.06, "centre's_neighbours": [{"atoms": "Ge2–Si5", "group": "SiH₃(O), which leaves", "length_ang": 2.636, "bond_order": 0.57, "charge": 0.72}, {"atoms": "Ge2–O1", "group": "OH", "length_ang": 1.864, "bond_order": 0.68, "charge": -0.93, "hydrogen_bonds_accepted": 0, "angle_from_the_leaving_atom": 114}, {"atoms": "Ge2–O3", "group": "OH", "length_ang": 1.884, "bond_order": 0.64, "charge": -0.87, "hydrogen_bonds_accepted": 1, "angle_from_the_leaving_atom": 133}, {"atoms": "Ge2–O4", "group": "OH", "length_ang": 1.845, "bond_order": 0.72, "charge": -0.93, "hydrogen_bonds_accepted": 0, "angle_from_the_leaving_atom": 114}]}, {"point": "intermediate 2", "what": "an intermediate with the bond broken and nothing in its place", "molecules": "GeH₃O₃⁻ + SiH₄O₂ + 3 H₂O", "free_energy_at_25_C_kJ_per_mol": {"ωB97M-V": -45.4, "PBE0-D3(BJ)": -27.8, "r²SCAN-D4": -38.1, "LC-ωPBE-D3(BJ)": -7.5, "ωB97M-V in C-PCM": -63.5}, "energy_without_thermal_terms_by_ωB97M-V_kJ_per_mol": -124.8, "centre": "Ge2", "centre's_charge": 0.79, "centre's_neighbours": [{"atoms": "Ge2–Si5", "group": "SiH₃(O), which leaves", "length_ang": 5.909, "bond_order": 0, "charge": 1.02}, {"atoms": "Ge2–O1", "group": "OH", "length_ang": 1.951, "bond_order": 0.61, "charge": -0.85, "hydrogen_bonds_accepted": 1, "angle_from_the_leaving_atom": 17}, {"atoms": "Ge2–O3", "group": "OH", "length_ang": 1.911, "bond_order": 0.67, "charge": -0.88, "hydrogen_bonds_accepted": 1, "angle_from_the_leaving_atom": 89}, {"atoms": "Ge2–O4", "group": "OH", "length_ang": 1.907, "bond_order": 0.67, "charge": -0.88, "hydrogen_bonds_accepted": 1, "angle_from_the_leaving_atom": 77}]}, {"point": "saddle 3", "what": "Between the two ends of its descents, Ge2–O7 forms and O6–O7 breaks.", "unstable_mode_per_cm": "272i", "that_mode_mostly_changes": ["O6–O7", "Ge2–O7"], "free_energy_at_25_C_kJ_per_mol": {"ωB97M-V": 15.5, "PBE0-D3(BJ)": 17.4, "r²SCAN-D4": -8.9, "LC-ωPBE-D3(BJ)": 53.4, "ωB97M-V in C-PCM": 2.4}, "energy_without_thermal_terms_by_ωB97M-V_kJ_per_mol": -58.9, "centre": "Ge2", "centre's_charge": 1.0, "centre's_neighbours": [{"atoms": "Ge2–Si5", "group": "SiH₃(O), which leaves", "length_ang": 2.887, "bond_order": 0.3, "charge": 0.86}, {"atoms": "Ge2–O1", "group": "OH", "length_ang": 1.852, "bond_order": 0.71, "charge": -0.95, "hydrogen_bonds_accepted": 0, "angle_from_the_leaving_atom": 117}, {"atoms": "Ge2–O3", "group": "OH", "length_ang": 1.896, "bond_order": 0.64, "charge": -0.87, "hydrogen_bonds_accepted": 1, "angle_from_the_leaving_atom": 120}, {"atoms": "Ge2–O4", "group": "OH", "length_ang": 1.874, "bond_order": 0.67, "charge": -0.93, "hydrogen_bonds_accepted": 0, "angle_from_the_leaving_atom": 125}, {"atoms": "Ge2–O7", "group": "O(O)(Si)", "length_ang": 2.544, "bond_order": 0.18, "charge": -0.56, "hydrogen_bonds_accepted": 0, "angle_from_the_leaving_atom": 36}], "other_changing_bonds": [{"atoms": "O6–O7", "length_ang": 1.584, "bond_order": 0.85}]}, {"point": "the products' complex", "molecules": "GeSiH₅O₄⁻ + 4 H₂O", "free_energy_at_25_C_kJ_per_mol": {"ωB97M-V": -435.9, "PBE0-D3(BJ)": -419.5, "r²SCAN-D4": -435.5, "LC-ωPBE-D3(BJ)": -426.3, "ωB97M-V in C-PCM": -447.8}, "energy_without_thermal_terms_by_ωB97M-V_kJ_per_mol": -521.1, "centre": "Ge2", "centre's_charge": 1.71, "centre's_neighbours": [{"atoms": "Ge2–Si5", "group": "SiH₃(O), which leaves", "length_ang": 3.185, "bond_order": 0, "charge": 1.03}, {"atoms": "Ge2–O1", "group": "O", "length_ang": 1.715, "bond_order": 1.03, "charge": -1.03, "hydrogen_bonds_accepted": 2}, {"atoms": "Ge2–O3", "group": "OH", "length_ang": 1.796, "bond_order": 0.73, "charge": -0.88, "hydrogen_bonds_accepted": 0}, {"atoms": "Ge2–O4", "group": "OH", "length_ang": 1.784, "bond_order": 0.75, "charge": -0.91, "hydrogen_bonds_accepted": 0}, {"atoms": "Ge2–O6", "group": "O(Si)", "length_ang": 1.816, "bond_order": 0.63, "charge": -0.99, "hydrogen_bonds_accepted": 1}]}], "barrier": {"at_25_C_kJ_per_mol": {"ωB97M-V": 79.2, "PBE0-D3(BJ)": 65.1, "r²SCAN-D4": 48.4, "LC-ωPBE-D3(BJ)": 82.3, "ωB97M-V in C-PCM": 83.7}, "range_over_the_methods_kJ_per_mol": 35.3, "that_range_as_percent_of_ωB97M-V's_barrier": 45, "by_ωB97M-V_it_runs": "from intermediate 4, a side well that is reached more easily than that top, to saddle 3", "its_parts_by_ωB97M-V_kJ_per_mol": {"energy_in_a_vacuum": 114.7, "the_continuum": -28.4, "zero_point_energy": -6.5, "thermal_enthalpy": 1.4, "minus_T_times_entropy": -2.0}, "the_same_rise_by_the_structures'_B3LYP-D4_kJ_per_mol": 78.4}, "rates": [{"celsius": 25, "barrier_by_ωB97M-V_kJ_per_mol": 79.2, "log10_of_the_rate_per_second_with_1_mol_per_L_of_etchant": {"ωB97M-V": -1.1, "PBE0-D3(BJ)": 1.4, "r²SCAN-D4": 4.3, "LC-ωPBE-D3(BJ)": -1.6, "ωB97M-V in C-PCM": -1.9}}, {"celsius": 80, "barrier_by_ωB97M-V_kJ_per_mol": 78.8, "log10_of_the_rate_per_second_with_1_mol_per_L_of_etchant": {"ωB97M-V": 1.2, "PBE0-D3(BJ)": 3.3, "r²SCAN-D4": 5.8, "LC-ωPBE-D3(BJ)": 0.8, "ωB97M-V in C-PCM": 0.6}}], "another_path": {"mechanism": "oxidation in several steps", "points": ["the reactants' complex", "saddle 1", "intermediate 1", "saddle 2", "intermediate 2", {"point": "saddle 4", "what": "Between the two ends of its descents, Si5–O9 forms and H13 moves from O9 to O4.", "unstable_mode_per_cm": "581i", "that_mode_mostly_changes": ["O4–H13", "O9–H13"], "free_energy_at_25_C_kJ_per_mol": {"ωB97M-V": -9.3, "PBE0-D3(BJ)": 6.1, "r²SCAN-D4": -9.3, "LC-ωPBE-D3(BJ)": 26.0, "ωB97M-V in C-PCM": -28.0}, "energy_without_thermal_terms_by_ωB97M-V_kJ_per_mol": -83.0, "centre": "Ge2", "centre's_charge": 0.81, "centre's_neighbours": [{"atoms": "Ge2–Si5", "group": "SiH₃(O)(O), which leaves", "length_ang": 4.199, "bond_order": 0, "charge": 1.0}, {"atoms": "Ge2–O1", "group": "OH", "length_ang": 1.921, "bond_order": 0.65, "charge": -0.86, "hydrogen_bonds_accepted": 1, "angle_from_the_leaving_atom": 77}, {"atoms": "Ge2–O3", "group": "OH", "length_ang": 1.915, "bond_order": 0.68, "charge": -0.88, "hydrogen_bonds_accepted": 1, "angle_from_the_leaving_atom": 149}, {"atoms": "Ge2–O4", "group": "OH", "length_ang": 1.974, "bond_order": 0.58, "charge": -0.78, "hydrogen_bonds_accepted": 1, "angle_from_the_leaving_atom": 59}], "other_changing_bonds": [{"atoms": "O4–H13", "length_ang": 1.247, "bond_order": 0.39}, {"atoms": "Si5–O9", "length_ang": 1.932, "bond_order": 0.37}, {"atoms": "O9–H13", "length_ang": 1.175, "bond_order": 0.46}]}, {"point": "intermediate 3", "what": "an intermediate with the bond broken and nothing in its place", "molecules": "GeH₄O₃ + SiH₅O₃⁻ + 2 H₂O", "free_energy_at_25_C_kJ_per_mol": {"ωB97M-V": -30.1, "PBE0-D3(BJ)": -10.3, "r²SCAN-D4": -24.4, "LC-ωPBE-D3(BJ)": 9.6, "ωB97M-V in C-PCM": -48.2}, "energy_without_thermal_terms_by_ωB97M-V_kJ_per_mol": -123.4, "centre": "Ge2", "centre's_charge": 0.82, "centre's_neighbours": [{"atoms": "Ge2–Si5", "group": "SiH₃(O)(O), which leaves", "length_ang": 4.84, "bond_order": 0, "charge": 1.05}, {"atoms": "Ge2–O1", "group": "OH", "length_ang": 1.913, "bond_order": 0.68, "charge": -0.86, "hydrogen_bonds_accepted": 1, "angle_from_the_leaving_atom": 66}, {"atoms": "Ge2–O3", "group": "OH₂", "length_ang": 2.11, "bond_order": 0.43, "charge": -0.72, "hydrogen_bonds_accepted": 0, "angle_from_the_leaving_atom": 53}, {"atoms": "Ge2–O4", "group": "OH", "length_ang": 1.845, "bond_order": 0.8, "charge": -0.93, "hydrogen_bonds_accepted": 0, "angle_from_the_leaving_atom": 51}]}, {"point": "saddle 5", "what": "Between the two ends of its descents, Si5–O6 breaks and H23 moves from O3 to O6.", "unstable_mode_per_cm": "541i", "that_mode_mostly_changes": ["O6–H23", "O3–H23"], "free_energy_at_25_C_kJ_per_mol": {"ωB97M-V": -25.7, "PBE0-D3(BJ)": -7.3, "r²SCAN-D4": -20.3, "LC-ωPBE-D3(BJ)": 9.1, "ωB97M-V in C-PCM": -38.8}, "energy_without_thermal_terms_by_ωB97M-V_kJ_per_mol": -102.5, "centre": "Ge2", "centre's_charge": 0.82, "centre's_neighbours": [{"atoms": "Ge2–Si5", "group": "SiH₃(O)(O), which leaves", "length_ang": 4.839, "bond_order": 0, "charge": 1.03}, {"atoms": "Ge2–O1", "group": "OH", "length_ang": 1.915, "bond_order": 0.68, "charge": -0.86, "hydrogen_bonds_accepted": 1, "angle_from_the_leaving_atom": 68}, {"atoms": "Ge2–O3", "group": "OH₂", "length_ang": 2.057, "bond_order": 0.48, "charge": -0.73, "hydrogen_bonds_accepted": 1, "angle_from_the_leaving_atom": 49}, {"atoms": "Ge2–O4", "group": "OH", "length_ang": 1.861, "bond_order": 0.75, "charge": -0.87, "hydrogen_bonds_accepted": 1, "angle_from_the_leaving_atom": 52}], "other_changing_bonds": [{"atoms": "O3–H23", "length_ang": 1.192, "bond_order": 0.44}, {"atoms": "Si5–O6", "length_ang": 1.994, "bond_order": 0.32}, {"atoms": "O6–H23", "length_ang": 1.227, "bond_order": 0.41}]}, {"point": "intermediate 4", "what": "an intermediate with the bond broken and nothing in its place", "molecules": "GeH₃O₃⁻ + SiH₄O + H₂O₂ + 2 H₂O", "free_energy_at_25_C_kJ_per_mol": {"ωB97M-V": -63.7, "PBE0-D3(BJ)": -47.7, "r²SCAN-D4": -57.3, "LC-ωPBE-D3(BJ)": -29.0, "ωB97M-V in C-PCM": -81.3}, "energy_without_thermal_terms_by_ωB97M-V_kJ_per_mol": -145.2, "centre": "Ge2", "centre's_charge": 0.8, "centre's_neighbours": [{"atoms": "Ge2–Si5", "group": "SiH₃(O), which leaves", "length_ang": 4.962, "bond_order": 0, "charge": 1.02}, {"atoms": "Ge2–O1", "group": "OH", "length_ang": 1.929, "bond_order": 0.64, "charge": -0.83, "hydrogen_bonds_accepted": 2, "angle_from_the_leaving_atom": 87}, {"atoms": "Ge2–O3", "group": "OH", "length_ang": 1.911, "bond_order": 0.66, "charge": -0.85, "hydrogen_bonds_accepted": 1, "angle_from_the_leaving_atom": 54}, {"atoms": "Ge2–O4", "group": "OH", "length_ang": 1.937, "bond_order": 0.63, "charge": -0.86, "hydrogen_bonds_accepted": 1, "angle_from_the_leaving_atom": 38}]}, {"point": "saddle 6", "what": "Between the two ends of its descents, Ge2–O7 forms, O6–O7 breaks, H22 moves from O1 to O10 and H23 moves from O10 to O6.", "unstable_mode_per_cm": "483i", "that_mode_mostly_changes": ["O6–O7", "Ge2–O7"], "free_energy_at_25_C_kJ_per_mol": {"ωB97M-V": 16.5, "PBE0-D3(BJ)": 21.0, "r²SCAN-D4": -16.1, "LC-ωPBE-D3(BJ)": 64.8, "ωB97M-V in C-PCM": 3.5}, "energy_without_thermal_terms_by_ωB97M-V_kJ_per_mol": -49.7, "centre": "Ge2", "centre's_charge": 0.86, "centre's_neighbours": [{"atoms": "Ge2–Si5", "group": "SiH₃(O), which leaves", "length_ang": 4.734, "bond_order": 0, "charge": 1.02}, {"atoms": "Ge2–O1", "group": "OH", "length_ang": 1.857, "bond_order": 0.71, "charge": -0.94, "hydrogen_bonds_accepted": 0, "angle_from_the_leaving_atom": 50}, {"atoms": "Ge2–O3", "group": "OH", "length_ang": 1.92, "bond_order": 0.61, "charge": -0.86, "hydrogen_bonds_accepted": 1, "angle_from_the_leaving_atom": 44}, {"atoms": "Ge2–O4", "group": "OH", "length_ang": 1.912, "bond_order": 0.62, "charge": -0.89, "hydrogen_bonds_accepted": 1, "angle_from_the_leaving_atom": 90}, {"atoms": "Ge2–O7", "group": "OH(O)", "length_ang": 2.383, "bond_order": 0.28, "charge": -0.42, "hydrogen_bonds_accepted": 0, "angle_from_the_leaving_atom": 101}], "other_changing_bonds": [{"atoms": "O6–O7", "length_ang": 1.639, "bond_order": 0.81}]}, "the products' complex"], "barrier_at_25_C_kJ_per_mol": {"ωB97M-V": 80.2, "PBE0-D3(BJ)": 68.7, "r²SCAN-D4": 41.2, "LC-ωPBE-D3(BJ)": 93.7, "ωB97M-V in C-PCM": 84.8}}, "rival_saddles": [{"between_the_same_states_as": "saddle 3", "point": "saddle 8", "what": "Between the two ends of its descents, Ge2–O6 forms and O6–O7 breaks.", "unstable_mode_per_cm": "419i", "that_mode_mostly_changes": ["O6–O7", "Ge2–O6"], "free_energy_at_25_C_kJ_per_mol": {"ωB97M-V": 18.5, "PBE0-D3(BJ)": 17.5, "r²SCAN-D4": -19.0, "LC-ωPBE-D3(BJ)": 64.5, "ωB97M-V in C-PCM": 1.8}, "energy_without_thermal_terms_by_ωB97M-V_kJ_per_mol": -60.9, "centre": "Ge2", "centre's_charge": 1.01, "centre's_neighbours": [{"atoms": "Ge2–Si5", "group": "SiH₃(O), which leaves", "length_ang": 3.002, "bond_order": 0.22, "charge": 0.9}, {"atoms": "Ge2–O1", "group": "OH", "length_ang": 1.883, "bond_order": 0.65, "charge": -0.88, "hydrogen_bonds_accepted": 1, "angle_from_the_leaving_atom": 118}, {"atoms": "Ge2–O3", "group": "OH", "length_ang": 1.887, "bond_order": 0.65, "charge": -0.93, "hydrogen_bonds_accepted": 0, "angle_from_the_leaving_atom": 131}, {"atoms": "Ge2–O4", "group": "OH", "length_ang": 1.874, "bond_order": 0.67, "charge": -0.87, "hydrogen_bonds_accepted": 1, "angle_from_the_leaving_atom": 114}, {"atoms": "Ge2–O6", "group": "O(O)(Si)", "length_ang": 2.381, "bond_order": 0.26, "charge": -0.58, "hydrogen_bonds_accepted": 0, "angle_from_the_leaving_atom": 35}], "other_changing_bonds": [{"atoms": "O6–O7", "length_ang": 1.646, "bond_order": 0.79}]}], "ways_into_side_wells": [{"from": "intermediate 3", "to": "an intermediate with the bond broken and nothing in its place", "point": "saddle 7", "what": "Between the two ends of its descents, Si5–O6 breaks.", "unstable_mode_per_cm": "92i", "that_mode_mostly_changes": ["Si5–O6"], "free_energy_at_25_C_kJ_per_mol": {"ωB97M-V": 26.8, "PBE0-D3(BJ)": 50.0, "r²SCAN-D4": 37.8, "LC-ωPBE-D3(BJ)": 69.5, "ωB97M-V in C-PCM": 25.6}, "energy_without_thermal_terms_by_ωB97M-V_kJ_per_mol": -62.3, "centre": "Ge2", "centre's_charge": 0.86, "centre's_neighbours": [{"atoms": "Ge2–Si5", "group": "SiH₃(O), which leaves", "length_ang": 4.39, "bond_order": 0, "charge": 1.02}, {"atoms": "Ge2–O1", "group": "OH", "length_ang": 1.909, "bond_order": 0.68, "charge": -0.84, "hydrogen_bonds_accepted": 2, "angle_from_the_leaving_atom": 92}, {"atoms": "Ge2–O3", "group": "OH", "length_ang": 1.89, "bond_order": 0.72, "charge": -0.86, "hydrogen_bonds_accepted": 1, "angle_from_the_leaving_atom": 151}, {"atoms": "Ge2–O4", "group": "OH₂", "length_ang": 2.105, "bond_order": 0.44, "charge": -0.69, "hydrogen_bonds_accepted": 0, "angle_from_the_leaving_atom": 60}], "other_changing_bonds": [{"atoms": "Si5–O6", "length_ang": 2.746, "bond_order": 0.1}]}], "net_reaction": {"about": "That bond's reaction with the neutral reagent, between separate molecules in the continuum with no explicit water, each at 1 mol/L but for water, which is pure. The path's own products may differ from these, as by taking up water. Against eight measured equilibria, ωB97M-V's net reactions are 28 kJ/mol (109%) too favourable for the four in which HF replaces a borate's OH, and 6 (47%) off on average for the rest.", "smiles": "OO + [OH][Ge]([OH])([OH])[SiH3] >> O + [OH][Ge]([OH])([OH])[O][SiH3]", "free_energy_at_25_C_kJ_per_mol": {"ωB97M-V": -444.8, "PBE0-D3(BJ)": -425.0, "r²SCAN-D4": -436.9, "LC-ωPBE-D3(BJ)": -441.3, "CCSD(T)": -454.4, "ωB97M-V in C-PCM": -447.8}, "energy_without_thermal_terms_by_ωB97M-V_kJ_per_mol": -458.2}, "other_saddles_or_held_points": {"about": "These are the structures' own B3LYP-D4 energies, with no thermal terms, above the reactants' complex. None is on the paths above.", "list": [{"between": ["intermediate 3", "an intermediate with the bond broken and nothing in its place"], "is_a_saddle": true, "energy_kJ_per_mol": -26.1, "changing_bonds_ang": ["O–H 1.21", "Si–O 1.88", "O–H 1.21"]}, {"between": ["intermediate 2", "an intermediate with the bond broken and nothing in its place"], "is_a_saddle": true, "energy_kJ_per_mol": -4.2, "changing_bonds_ang": ["O–H 2.04"]}, {"between": ["intermediate 1", "an adduct"], "is_a_saddle": true, "energy_kJ_per_mol": 13.0, "changing_bonds_ang": ["Ge–O 2.91", "Si–O 2.54"]}, {"between": ["the reactants' complex", "an adduct"], "is_a_saddle": true, "energy_kJ_per_mol": 17.1, "changing_bonds_ang": ["Ge–O 2.51"]}, {"between": ["intermediate 4", "an intermediate with the bond whole"], "is_a_saddle": true, "energy_kJ_per_mol": 32.6, "changing_bonds_ang": ["Ge–Si 2.55", "Si–O 1.78"]}, {"between": ["the products' complex", "an adduct"], "is_a_saddle": true, "energy_kJ_per_mol": 38.5, "changing_bonds_ang": ["Ge–Si 2.44", "Si–O 2.15", "O–O 1.51"]}, {"between": ["the reactants' complex", "an intermediate with the bond whole"], "is_a_saddle": true, "energy_kJ_per_mol": 40.0, "changing_bonds_ang": ["Si–O 2.15", "O–H 1.23", "O–H 1.20"]}, {"between": ["intermediate 1", "a side reaction's product"], "is_a_saddle": true, "energy_kJ_per_mol": 62.6, "changing_bonds_ang": ["Si–H 1.62", "O–O 1.76", "O–H 1.65"]}]}, "starts_in_the_search": 14301, "doubts": ["Some of these results are doubtful; see the notes after them."], "series": ["Ge–SiH₃, with OH or SiH₃ on the centre, in which what changes is the number of SiH₃ groups on the centre", "Ge–SiH₃, with H or OH on the centre, in which what changes is the number of OH groups on the centre", "Ge–SiH₃, with OH or F on the centre, in which what changes is the number of F groups on the centre", "M(OH)₃–M′H₃, in which what changes is the elements M and M′", "Ge(OH)₃–SiH₃ with each etchant"], "structures_ang": {"the separate cluster": ["O -1.385 -1.308 1.090", "Ge -0.523 0.125 0.419", "O -1.978 1.059 -0.066", "O 0.119 1.086 1.810", "Si 1.091 -0.348 -1.293", "H -0.780 -2.038 1.298", "H -1.753 1.912 -0.469", "H 1.022 0.824 2.055", "H 0.416 -1.147 -2.342", "H 2.199 -1.111 -0.672", "H 1.572 0.945 -1.831"], "the reactants' complex": ["O -2.156 -0.954 0.617", "Ge -0.355 -1.232 0.591", "O 0.427 0.296 0.941", "O -0.097 -2.412 1.954", "Si 0.313 -2.339 -1.426", "O -2.166 1.755 -0.193", "O -1.180 2.306 0.710", "O -0.674 1.612 -2.425", "O 1.703 1.165 -1.178", "O 1.434 0.601 3.373", "H -2.324 -0.030 0.322", "H -1.673 1.721 -1.064", "H -0.151 -1.969 2.816", "H -0.332 -3.673 -1.501", "H 1.788 -2.492 -1.450", "H -0.125 -1.508 -2.575", "H -0.542 1.515 0.850", "H -0.873 0.789 -2.898", "H 0.227 1.465 -2.031", "H 2.160 1.989 -0.954", "H 1.276 0.848 -0.318", "H 1.066 0.460 2.450", "H 2.254 0.087 3.390"], "saddle 1": ["O -1.148 0.122 2.171", "Ge -1.535 -1.172 0.963", "O -2.788 -2.173 1.810", "O -2.650 -0.436 -0.253", "Si 0.434 -2.224 0.118", "O 0.861 0.057 -0.266", "O 1.167 0.880 0.902", "O 3.158 0.042 -1.574", "O -0.961 1.355 -1.595", "O 0.387 3.312 -0.178", "H -0.291 0.526 1.892", "H -2.388 -2.807 2.426", "H -2.167 0.210 -0.817", "H 0.095 -3.687 0.278", "H 1.618 -2.067 0.992", "H 0.612 -2.090 -1.346", "H 0.969 1.796 0.582", "H 3.792 -0.380 -0.977", "H 2.289 0.036 -1.070", "H -0.217 0.825 -1.151", "H -0.821 1.264 -2.549", "H -0.198 3.801 0.420", "H -0.216 2.811 -0.775"], "intermediate 1": ["O 1.621 -2.943 0.169", "Ge 0.970 -1.244 0.104", "O 0.001 -1.185 1.678", "O -0.284 -1.580 -1.164", "Si 2.472 0.649 -0.253", "O 0.948 1.759 -0.208", "O 0.290 1.759 1.096", "O -0.961 1.036 -1.986", "O -2.349 1.428 0.395", "O -2.709 -1.175 1.321", "H 2.404 -3.004 0.738", "H 0.041 -0.263 1.992", "H -0.594 -0.736 -1.560", "H 2.610 1.271 -1.611", "H 3.000 1.285 0.991", "H 3.654 -0.329 -0.431", "H -0.671 1.661 0.856", "H -0.872 1.430 -2.866", "H -0.212 1.396 -1.439", "H -2.558 0.514 0.703", "H -2.126 1.324 -0.553", "H -2.942 -1.762 0.586", "H -1.732 -1.292 1.439"], "saddle 2": ["O 1.718 -2.833 0.201", "Ge 0.906 -1.160 0.330", "O -0.156 -1.510 1.846", "O -0.379 -1.564 -0.931", "Si 2.465 0.858 -0.335", "O 1.021 1.867 -0.125", "O 0.198 1.565 1.032", "O -0.796 1.021 -2.155", "O -2.343 1.401 0.139", "O -2.779 -0.977 1.443", "H 2.528 -2.860 0.733", "H 0.115 -0.938 2.580", "H -0.594 -0.758 -1.440", "H 2.916 2.010 -1.212", "H 3.283 0.906 0.904", "H 3.061 -0.232 -1.196", "H -0.731 1.545 0.662", "H -0.698 1.340 -3.065", "H -0.106 1.479 -1.630", "H -2.574 0.523 0.534", "H -2.099 1.217 -0.790", "H -3.131 -1.686 0.884", "H -1.824 -1.217 1.590"], "intermediate 2": ["O -0.917 -1.406 1.057", "Ge -1.739 -2.441 -0.379", "O -2.470 -0.916 -1.269", "O -0.191 -2.307 -1.485", "Si 1.818 1.132 2.705", "O 1.136 1.018 1.161", "O -0.309 1.035 1.335", "O 0.665 1.489 -2.847", "O 1.767 -0.469 -1.178", "O -1.541 1.618 -1.145", "H -0.561 0.033 1.211", "H -3.426 -0.883 -1.111", "H 1.043 -1.147 -1.257", "H 1.408 -0.031 3.524", "H 1.391 2.394 3.348", "H 3.269 1.122 2.421", "H -1.078 1.602 -0.282", "H 0.251 -3.169 -1.518", "H 1.150 0.797 -2.341", "H 1.585 -0.007 -0.337", "H -0.154 1.605 -2.310", "H -1.198 -1.761 1.914", "H -1.898 0.692 -1.218"], "saddle 3": ["O -1.013 0.578 2.070", "Ge 0.724 0.109 1.629", "O 0.514 -1.765 1.428", "O 1.260 0.108 3.424", "Si 1.981 1.641 -0.470", "O 0.797 0.199 -2.464", "O 0.977 0.307 -0.894", "O -1.871 -0.493 -1.996", "O -1.488 -2.542 -0.198", "O -2.394 1.512 -0.211", "H -1.487 0.912 1.276", "H 0.328 -2.174 2.289", "H 2.219 -0.019 3.489", "H 1.312 2.784 0.201", "H 3.275 1.336 0.190", "H 2.353 2.148 -1.823", "H 1.310 -0.614 -2.621", "H -0.955 -0.265 -2.269", "H -1.750 -1.255 -1.377", "H -1.187 -3.356 -0.627", "H -0.735 -2.269 0.398", "H -1.952 2.305 -0.549", "H -2.219 0.813 -0.894"], "the products' complex": ["O -0.959 0.719 -1.249", "Ge 0.222 -0.525 -1.271", "O 0.995 -0.878 -2.853", "O -0.314 -2.158 -0.793", "Si 3.231 -0.113 -0.311", "O 1.591 -0.123 -0.148", "O 0.164 0.243 2.278", "O -3.277 -0.083 -0.231", "O -1.767 -1.645 1.506", "O -0.989 2.322 0.853", "H -0.358 3.043 0.708", "H 0.809 0.026 1.574", "H -0.936 1.753 0.024", "H 3.659 0.864 -1.344", "H 3.743 -1.456 -0.687", "H 3.801 0.278 1.001", "H -2.424 0.242 -0.653", "H -0.839 -2.100 0.046", "H -3.678 0.704 0.166", "H -2.403 -1.092 0.993", "H -1.115 -0.995 1.861", "H 1.112 -0.076 -3.386", "H -0.269 1.052 1.914"], "saddle 4": ["O -0.911 -0.588 -2.159", "Ge -2.196 0.055 -0.885", "O -3.074 -1.646 -0.838", "O -0.982 -0.425 0.595", "Si 1.194 2.392 -0.067", "O 1.229 1.801 -1.705", "O 1.519 0.397 -1.984", "O 2.226 0.253 3.143", "O 1.227 0.567 0.568", "O -1.306 -3.238 0.420", "H 0.590 0.006 -2.076", "H -2.069 -2.801 -0.044", "H 0.159 0.078 0.595", "H -0.009 2.526 0.812", "H 1.050 3.747 -0.767", "H 2.491 2.633 0.627", "H -0.896 -1.402 0.671", "H 1.902 0.377 2.221", "H 2.996 0.836 3.209", "H 1.711 0.017 -0.080", "H -1.684 -3.619 1.227", "H -1.224 -0.405 -3.059", "H -3.947 -1.562 -0.424"], "intermediate 3": ["O -1.639 -1.229 0.781", "Ge -1.348 -2.230 -0.824", "O -0.284 -0.627 -1.691", "O 0.218 -2.992 -0.218", "Si 2.615 -0.080 0.936", "O 1.021 0.579 0.205", "O -0.028 0.831 1.184", "O -1.958 1.339 -2.428", "O 1.726 -1.426 1.519", "O -1.415 2.743 -0.162", "H -0.625 0.025 1.086", "H -0.914 0.072 -2.029", "H 0.733 -2.417 0.398", "H 2.707 1.133 1.811", "H 3.035 0.046 -0.505", "H 3.963 -0.694 1.398", "H -0.933 2.073 0.389", "H -1.852 1.890 -1.609", "H -2.879 1.036 -2.413", "H 2.293 -2.048 1.997", "H -2.179 3.007 0.373", "H -2.542 -0.874 0.793", "H 0.284 -0.159 -0.990"], "saddle 5": ["O -2.594 -0.176 1.133", "Ge -2.227 -1.066 -0.523", "O -1.239 0.581 -1.257", "O -0.619 -1.767 0.101", "Si 1.638 1.324 1.138", "O -0.163 1.872 0.482", "O -1.177 2.035 1.504", "O 0.997 0.026 -2.835", "O 0.862 -0.076 1.718", "O 1.032 -3.219 -1.452", "H -1.707 1.182 1.433", "H -1.836 1.162 -1.757", "H -0.112 -1.149 0.680", "H 1.579 2.560 1.967", "H 1.912 1.480 -0.324", "H 3.044 0.865 1.547", "H 1.037 -4.100 -1.052", "H 0.192 0.192 -2.296", "H 1.721 0.328 -2.266", "H 1.475 -0.668 2.178", "H 0.418 -2.686 -0.877", "H -3.533 0.064 1.180", "H -0.700 1.237 -0.420"], "intermediate 4": ["O -1.739 -1.297 0.605", "Ge -1.216 -0.371 2.214", "O 0.604 -0.509 1.649", "O -1.363 1.409 1.464", "Si 1.133 2.834 -0.757", "O 1.820 -1.900 -0.194", "O 1.884 -1.010 -1.330", "O -0.431 -3.610 -0.139", "O -0.373 2.161 -0.782", "O -0.692 -0.426 -1.736", "H 1.384 -1.339 0.528", "H 1.198 -0.299 2.385", "H -0.982 -2.851 0.168", "H 1.712 2.674 -2.113", "H 2.007 2.168 0.241", "H 1.072 4.283 -0.429", "H -2.149 1.870 1.795", "H 0.437 -3.180 -0.282", "H -0.793 1.898 0.112", "H 0.917 -0.840 -1.539", "H -0.610 0.536 -1.546", "H -2.701 -1.422 0.596", "H -1.120 -0.777 -0.911"], "saddle 6": ["O -0.605 1.290 0.235", "Ge 1.244 1.351 0.062", "O 1.367 -0.447 -0.601", "O 1.056 2.239 -1.620", "Si -1.840 -1.954 -1.345", "O 1.248 0.104 3.822", "O 1.557 0.744 2.345", "O -0.348 0.933 -3.579", "O -0.443 -1.502 -2.098", "O -1.278 -0.219 2.616", "H 0.294 -1.104 -1.520", "H 2.286 -0.743 -0.688", "H -0.453 0.048 -3.176", "H -2.477 -3.003 -2.179", "H -1.560 -2.498 0.009", "H -2.790 -0.820 -1.212", "H 2.167 1.458 2.614", "H 0.168 1.433 -2.898", "H 1.915 2.586 -1.909", "H 1.770 -0.713 3.736", "H -1.973 0.142 3.186", "H -0.854 0.816 1.055", "H -0.452 -0.142 3.144"], "saddle 7": ["O -0.615 -0.421 -1.508", "Ge -1.650 0.506 -0.199", "O -2.716 -1.011 0.166", "O -0.214 -0.118 1.207", "Si 1.715 3.142 0.802", "O 1.402 2.266 -1.782", "O 1.809 0.844 -1.659", "O 0.570 -2.393 0.018", "O 1.898 1.486 0.842", "O -1.861 -3.509 0.692", "H 0.944 0.360 -1.679", "H -3.494 -0.760 0.690", "H 0.570 0.502 1.199", "H 1.852 3.512 2.244", "H 0.373 3.620 0.393", "H 2.800 3.854 0.087", "H 0.152 -1.009 0.927", "H 0.249 -1.881 -0.758", "H -0.207 -2.953 0.256", "H 1.968 1.101 -0.089", "H -2.246 -4.102 0.030", "H -1.059 -0.427 -2.371", "H -2.240 -2.611 0.490"], "saddle 8": ["O -1.542 1.250 0.952", "Ge 0.295 1.623 0.780", "O 0.204 3.238 1.751", "O 0.823 0.494 2.179", "Si 1.610 0.978 -1.841", "O 0.918 -0.116 -0.723", "O 1.084 -1.657 -1.277", "O -2.067 -1.431 0.810", "O -1.595 -1.943 -1.823", "O 0.580 -2.153 1.486", "H 0.141 -1.781 -1.560", "H 0.995 3.773 1.580", "H -1.937 -1.208 -2.353", "H 2.088 0.106 -2.944", "H 2.793 1.709 -1.327", "H 0.644 1.932 -2.438", "H 0.845 -2.106 0.542", "H 0.463 0.786 3.032", "H -1.208 -1.799 1.120", "H -1.864 -1.735 -0.888", "H -1.926 -0.451 0.868", "H -2.048 1.716 0.268", "H 0.704 -1.224 1.805"]}, "notes_on_the_results": {"doubts": ["By r²SCAN-D4, saddle 8 is lower than saddle 3, so its own lowest path would cross that one."]}, "run_times": ["search by a learned potential (OrbMol-v2) plus a model of solvation, 5 runs (11 to 23 atoms): 72 to 1,346 s each on 16 vCPUs (AMD EPYC).", "convergence of saddles, with the descents to their ends, by B3LYP-D4 in C-PCM water, in PySCF, 22 runs (23 atoms): 65 to 1,667 s each on 8 vCPUs (AMD EPYC, Intel Xeon).", "relaxation of the lowest candidates by B3LYP-D4 in C-PCM water, in PySCF, 7 runs (23 atoms): 60 to 1,538 s each on 8 vCPUs (AMD EPYC, Intel Xeon).", "search by a learned potential (OrbMol-v2) plus a model of solvation, 2 runs (23 atoms): 241 to 359 s each on 32 vCPUs (AMD EPYC).", "vibrations by B3LYP-D4 in C-PCM water, in PySCF, 14 runs (23 atoms): 483 to 714 s each on 16 vCPUs (AMD EPYC).", "def2-TZVPD single points in PySCF, in four functionals in SMD water, and in ωB97M-V also in C-PCM and a vacuum, 26 runs (3 to 23 atoms): 18 to 1,236 s each on 4 vCPUs (AMD EPYC, Intel Xeon).", "relaxation of the lowest candidates by B3LYP-D4 in C-PCM water, in PySCF, 6 runs (3 to 12 atoms): 17 to 307 s each on 4 vCPUs (AMD EPYC, Intel Xeon).", "vibrations by B3LYP-D4 in C-PCM water, in PySCF, 6 runs (3 to 12 atoms): 7 to 275 s each on 4 vCPUs (AMD EPYC).", "search by a learned potential (OrbMol-v2) plus a model of solvation, with no result as it stopped with an error: 42 s on 16 vCPUs (Intel Xeon).", "search by a learned potential (OrbMol-v2) plus a model of solvation, 2 runs (3 to 4 atoms): 10 to 60 s each on 4 vCPUs (AMD EPYC)."]}